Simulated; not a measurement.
{"formula": "CeSc3(BO3)4", "space_group": "R32", "property": "infrared spectrum", "method": {"name": "r²SCAN+U (U = 1 eV on Ce), from the harmonic vibrations at Γ and the Born charges, with those charges from Berry phases, and with the electronic permittivity in HSE06", "program": "dft", "known_error": "In our tests of r²SCAN on 200 measured infrared and Raman lines of 41 crystals, half of the frequencies were within 1.6% and nine in ten within 7%, soft ones worst, but no intensity was compared with a measurement; none of those tests was on a magnet."}, "notes": ["In our tests HSE06's electronic permittivity was 5% below the measured one in MnO, and 7 to 25% below PBEsol+U's in four oxides.", "By symmetry, the optical modes are 7A1, seen in Raman spectra alone; 12A2, seen in infrared spectra alone; and 19E, seen in both Raman and infrared spectra.", "Only a few kinds of bond are examined in naming a mode's motion, so it may also stretch others.", "The lines are at their harmonic, transverse frequencies. Stability away from Γ wasn't calculated. Intensities are areas, averaged over directions and for a mole of the formula as it's written. A relative one has the largest as 100, and is null where symmetry forbids the line. Brackets give the direction of the field that is absorbed. Only the main shares of the kinetic energy are given.", "The remaining notes are on the crystal's structure and ground state.", "In our tests on UO₂, CeO₂ and CeF₃, the gap in r²SCAN+U was about 1 to 3 eV too narrow (against the measured gaps in Chen and Kaltsoyannis, J. Phys. Chem. C 126, 11426, 2022; Lukens et al., Chemical Science, 2023; and Itoh et al., Journal of Luminescence, 2009).", "r²SCAN+U can choose the wrong magnetic order, or give one to a crystal that really has none."], "caution": "The crystal's structure or ground state is in some doubt; see the notes after the results.", "structure": {"cell": {"a": 9.818, "c": 7.959}, "sites": [["Ce", "3a", 0, 0, 0], ["Sc", "9d", 0.4515, 0, 0], ["B", "3b", 0, 0, 0.5], ["B", "9e", 0.5503, 0, 0.5], ["O", "9e", 0.1404, 0, 0.5], ["O", "9e", 0.4101, 0, 0.5], ["O", "18f", 0.0206, 0.8082, 0.1812]], "relaxed_in": "r²SCAN+U (U = 1 eV on Ce)", "starting_structure": "a measured one from the Crystallography Open Database"}, "values": {"infrared_active_lines": 31, "strongest_line_cm-1": 1221, "its_intensity_km_per_mol": 8248, "total_intensity_km_per_mol": 22289, "highest_polar_longitudinal_frequency_cm-1": 1425, "lines": [{"frequency_cm-1": 35, "symmetry": "A2 (∥ c)", "relative_intensity": 0, "raman_active": false, "kinetic_energy": "O 43%, Ce 40%"}, {"frequency_cm-1": 78, "symmetry": "E (⊥ c)", "relative_intensity": 2, "raman_active": true, "kinetic_energy": "Ce 52%, O 30%, Sc 15%"}, {"frequency_cm-1": 148, "symmetry": "E (⊥ c)", "relative_intensity": 0, "raman_active": true, "kinetic_energy": "O 52%, Sc 36%", "motion": "shifts BO₃ groups"}, {"frequency_cm-1": 161, "symmetry": "A2 (∥ c)", "relative_intensity": 1, "raman_active": false, "kinetic_energy": "O 60%, Sc 31%"}, {"frequency_cm-1": 172, "symmetry": "A1", "relative_intensity": null, "raman_active": true, "kinetic_energy": "O 48%, Sc 40%", "motion": "shifts BO₃ groups"}, {"frequency_cm-1": 172, "symmetry": "E (⊥ c)", "relative_intensity": 0, "raman_active": true, "kinetic_energy": "O 75%"}, {"frequency_cm-1": 175, "symmetry": "A2 (∥ c)", "relative_intensity": 0, "raman_active": false, "kinetic_energy": "O 75%, Ce 16%", "motion": "turns BO₃ groups"}, {"frequency_cm-1": 201, "symmetry": "A2 (∥ c)", "relative_intensity": 0, "raman_active": false, "kinetic_energy": "O 63%, Sc 25%"}, {"frequency_cm-1": 225, "symmetry": "E (⊥ c)", "relative_intensity": 3, "raman_active": true, "kinetic_energy": "O 59%, Sc 27%"}, {"frequency_cm-1": 240, "symmetry": "A2 (∥ c)", "relative_intensity": 0, "raman_active": false, "kinetic_energy": "O 75%"}, {"frequency_cm-1": 246, "symmetry": "E (⊥ c)", "relative_intensity": 7, "raman_active": true, "kinetic_energy": "O 87%", "motion": "turns BO₃ groups"}, {"frequency_cm-1": 267, "symmetry": "A2 (∥ c)", "relative_intensity": 9, "raman_active": false, "kinetic_energy": "O 62%, Sc 29%"}, {"frequency_cm-1": 276, "symmetry": "E (⊥ c)", "relative_intensity": 0, "raman_active": true, "kinetic_energy": "Sc 52%, O 35%"}, {"frequency_cm-1": 294, "symmetry": "E (⊥ c)", "relative_intensity": 6, "raman_active": true, "kinetic_energy": "O 83%"}, {"frequency_cm-1": 301, "symmetry": "A1", "relative_intensity": null, "raman_active": true, "kinetic_energy": "O 63%, Sc 37%"}, {"frequency_cm-1": 329, "symmetry": "E (⊥ c)", "relative_intensity": 4, "raman_active": true, "kinetic_energy": "O 79%", "motion": "turns BO₃ groups"}, {"frequency_cm-1": 334, "symmetry": "A2 (∥ c)", "relative_intensity": 6, "raman_active": false, "kinetic_energy": "O 66%, Sc 23%", "motion": "stretches Sc–O"}, {"frequency_cm-1": 372, "symmetry": "A2 (∥ c)", "relative_intensity": 9, "raman_active": false, "kinetic_energy": "O 60%, Sc 31%", "motion": "stretches Sc–O"}, {"frequency_cm-1": 374, "symmetry": "E (⊥ c)", "relative_intensity": 1, "raman_active": true, "kinetic_energy": "O 64%, Sc 28%", "motion": "stretches Sc–O"}, {"frequency_cm-1": 384, "symmetry": "E (⊥ c)", "relative_intensity": 44, "raman_active": true, "kinetic_energy": "O 61%, Sc 36%", "motion": "stretches Sc–O"}, {"frequency_cm-1": 424, "symmetry": "E (⊥ c)", "relative_intensity": 0, "raman_active": true, "kinetic_energy": "O 71%, Sc 26%", "motion": "stretches Sc–O"}, {"frequency_cm-1": 456, "symmetry": "A1", "relative_intensity": null, "raman_active": true, "kinetic_energy": "O 75%, Sc 20%", "motion": "stretches Sc–O"}, {"frequency_cm-1": 579, "symmetry": "E (⊥ c)", "relative_intensity": 0, "raman_active": true, "kinetic_energy": "O 86%", "motion": "bends BO₃ groups"}, {"frequency_cm-1": 624, "symmetry": "A1", "relative_intensity": null, "raman_active": true, "kinetic_energy": "O 90%", "motion": "bends BO₃ groups"}, {"frequency_cm-1": 626, "symmetry": "E (⊥ c)", "relative_intensity": 0, "raman_active": true, "kinetic_energy": "O 86%", "motion": "bends BO₃ groups"}, {"frequency_cm-1": 627, "symmetry": "A2 (∥ c)", "relative_intensity": 0, "raman_active": false, "kinetic_energy": "O 87%", "motion": "bends BO₃ groups"}, {"frequency_cm-1": 660, "symmetry": "E (⊥ c)", "relative_intensity": 2, "raman_active": true, "kinetic_energy": "O 83%, B 16%", "motion": "bends BO₃ groups"}, {"frequency_cm-1": 695, "symmetry": "A2 (∥ c)", "relative_intensity": 14, "raman_active": false, "kinetic_energy": "B 79%, O 21%", "motion": "bends BO₃ groups"}, {"frequency_cm-1": 733, "symmetry": "E (⊥ c)", "relative_intensity": 0, "raman_active": true, "kinetic_energy": "B 68%, O 32%", "motion": "bends BO₃ groups"}, {"frequency_cm-1": 738, "symmetry": "A2 (∥ c)", "relative_intensity": 2, "raman_active": false, "kinetic_energy": "B 75%, O 25%", "motion": "bends BO₃ groups"}, {"frequency_cm-1": 961, "symmetry": "A1", "relative_intensity": null, "raman_active": true, "kinetic_energy": "O 100%", "motion": "stretches B–O symmetrically"}, {"frequency_cm-1": 970, "symmetry": "E (⊥ c)", "relative_intensity": 0, "raman_active": true, "kinetic_energy": "O 100%", "motion": "stretches B–O symmetrically"}, {"frequency_cm-1": 984, "symmetry": "A1", "relative_intensity": null, "raman_active": true, "kinetic_energy": "O 99%", "motion": "stretches B–O symmetrically"}, {"frequency_cm-1": 1221, "symmetry": "E (⊥ c)", "relative_intensity": 100, "raman_active": true, "kinetic_energy": "B 75%, O 24%", "motion": "stretches B–O antisymmetrically"}, {"frequency_cm-1": 1241, "symmetry": "E (⊥ c)", "relative_intensity": 9, "raman_active": true, "kinetic_energy": "B 73%, O 27%", "motion": "stretches B–O antisymmetrically"}, {"frequency_cm-1": 1248, "symmetry": "A1", "relative_intensity": null, "raman_active": true, "kinetic_energy": "B 74%, O 26%", "motion": "stretches B–O antisymmetrically"}, {"frequency_cm-1": 1271, "symmetry": "A2 (∥ c)", "relative_intensity": 0, "raman_active": false, "kinetic_energy": "B 74%, O 25%", "motion": "stretches B–O antisymmetrically"}, {"frequency_cm-1": 1289, "symmetry": "E (⊥ c)", "relative_intensity": 44, "raman_active": true, "kinetic_energy": "B 73%, O 26%", "motion": "stretches B–O antisymmetrically"}]}, "ground_state": {"method": "r²SCAN+U", "program": "dft", "energy_above_hull_meV_per_atom": 0, "magnetic_order": "ferromagnetic", "kind_of_order_is_decided_in_this_method": false}, "notes_on_the_results": {"notes": ["The Born charges, as means over directions and each element's atoms, are 4.15 for Ce, 3.93 for Sc, 2.41 for B and −2.13 for O. A line's dipole needn't follow from the mean Born charges, since their principal values run from 0.75 to 3.36 for B and from −3.10 to −1.12 for O.", "The remaining notes are on the crystal's structure and ground state.", "Learned potentials relaxed some other structures of this formula and put them higher, and DFT didn't calculate them, so one may still be lower.", "The magnetic order is undecided, since the lowest states are too close to rank with confidence."]}, "run_times": {"this_property": ["r²SCAN+U finite-difference Γ-point phonons with their ground state (20 atoms, 80 k-points, spin-polarised): 14 min on 16 vCPUs (AMD EPYC).", "r²SCAN+U single point with Berry-phase polarisation (20 atoms, 5×5×5 k-mesh, spin-polarised): 97 s on 4 vCPUs (AMD EPYC).", "r²SCAN+U single point with Berry-phase polarisation, 24 runs (20 atoms, 5×5×5 k-mesh, spin-polarised): 66 s to 2.5 min each on 16 vCPUs (AMD EPYC), summing to 40 min.", "HSE06 single point (20 atoms, 3×3×3 k-mesh, spin-polarised): 86 s on 16 vCPUs (AMD EPYC).", "HSE06 DFPT permittivity and Born charges with their ground state (20 atoms, 3×3×3 k-mesh, spin-polarised): 7.8 min on 32 vCPUs (AMD EPYC).", "Together these used 19 vCPU-hours."]}}